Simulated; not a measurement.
{"formula": "BaAuGa2", "space_group": "Cmcm", "property": "Bader charges", "method": {"name": "r²SCAN, with Bader's analysis of the density", "program": "our DFT code", "known_error": "In our tests on over 100 crystals, our DFT code's and VASP's mean charges of an element differed by 0.01 e in the median, and by about 0.3 e at most, in perchlorates, where our DFT code's match a calculation with all the electrons."}, "notes": ["A Bader charge is not an oxidation state: in a salt it's usually smaller, and in an alloy it also counts how the atoms share the space.", "Our own script averages the atoms' charges, and gives any maximum of the density on a bond between two like atoms of a non-metal or metalloid to those atoms.", "Electrons between the atoms, as in an electride, count as an atom's unless the density has a maximum there.", "The values leave out spin–orbit coupling."], "values": {"mean_charges_e": {"Ba": 1.24, "Au": -1.19, "Ga": -0.02}, "mean_basin_volumes_Å3": {"Ba": 28.3, "Au": 26.5, "Ga": 22.2}}, "structure": {"cell": {"a": 4.357, "b": 12.469, "c": 7.314}, "sites": [["Ba", "4c", 0, 0.0528, 0.25], ["Au", "4c", 0, 0.7767, 0.25], ["Ga", "8f", 0, 0.3305, 0.0629]], "relaxed_in": "r²SCAN", "starting_structure": "a calculated one from the Alexandria database"}, "ground_state": {"method": "r²SCAN", "program": "our DFT code", "energy_above_hull_meV_per_atom": 65, "magnetic_order": "none"}, "run_times": {"this_property": ["Our DFT code, r²SCAN single point with Bader charges (8 atoms, 480 k-points): 30 s on 4 vCPUs (AMD EPYC)."]}}